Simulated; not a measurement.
{"step": "AlH(CH3)2I* → AlH(CH3)2* + I*", "face": "γ-TiAl(110)", "about": "Part of a network of reactions for the thermal atomic layer deposition of TiAl on itself. The slab was cut from the crystal at rev-vdW-DF2's lattice (a = 2.808, c = 4.064 Å), and is 8.4 Å thick, with its lowest 57% of atoms held and Al outermost. Its indices are those of the usual four-atom cell, whose a is √2 times that one. In rev-vdW-DF2 it had the lowest surface energy, by only 1 to 3%, of 8 endings of 5 low-index faces that aren't polar, each in its smallest cell, at chemical potentials midway between those of the film's equilibria with its two neighbouring solids. In rev-vdW-DF2's tests of this slab with Cl, CO and an adatom, a finer k-mesh than the energies' moved an energy of adsorption by up to 0.02 eV (1.3%), a wider cell (where the site was the same) by 0.02 eV (1.4%), and more held layers by 0.09 eV (6.0%), where the percentages are of those energies' mean size. The film is taken to be this form of the crystal, though it may grow in another, or be amorphous. The clean slab has no moment in rev-vdW-DF2, but r²SCAN+rVV10 has a magnetic state that is 5 meV an atom lower, which isn't used.", "method": "Plane-wave PAW DFT in our DFT code. rev-vdW-DF2 made the structures and vibrations, from starts that learned potentials proposed, and r²SCAN+rVV10, optB88-vdW and RPBE are single points on those structures. optB88-vdW is close kin to rev-vdW-DF2, so their agreement shows little, and RPBE has no dispersion, so it binds large fragments too weakly. A star marks what is adsorbed. Each fragment is alone in its cell on a clean face, where a film that grows is crowded and rough. Energies are electronic, with no zero-point energy unless they say so. The slab is Al48Ti36, with its lowest 48 atoms held, in a cell of 1.37 nm² by 25 Å, with a dipole correction. Its k-mesh is 2×2 shifted for structures and 3×3 for energies, which are extrapolated from a Gaussian smearing of 0.2 eV. Each energy had a search for lower electronic states. rev-vdW-DF2's also tested for a magnet, and the other methods have spin only where it found one. Wavenumbers are with the slab held still, so by the reduced mass the stretch of a bond to one of its atoms is too low, by up to about half where that atom is much the lighter. Reactants and products are each at their lowest found, and apart, from runs that aren't among those timed here. For a metal complex that any cycle doses, a whole silane, H2, O2, O3 and N2O, that is only among the forms in which it lands from the gas. Atoms count as bonded within 1.22 times the sum of their covalent radii plus 0.1 Å, and hollows of different stacking aren't told apart.", "search": "The learned potential PET-MAD began 18 scans and 40 guesses with the bonds half made, and refined the lowest, which it also tried at 24 other places. Another learned potential climbed from 32 copies of the lowest tops. DFT tried 2 of the lowest paths, and a lower one may exist. Moves between sites and conformers are taken to be faster than the step. One calculator jumped between all these structures, which is the likely cause of any warning on its trajectory's energy.", "known_errors": ["Against 15 barriers of small molecules on Ru, Rh, Ir and NiAl, derived from measurements (three are those of functionals that match molecular beams, one of them RPBE), the mean absolute error was 0.41 eV (46% of the mean size) in rev-vdW-DF2, 0.50 (55%) in r²SCAN+rVV10, 0.35 (39%) in optB88-vdW and 0.16 (18%) in RPBE. On average rev-vdW-DF2 put the 7 from the gas 0.56 eV (77%) too low, the 5 splittings on the surface 0.29 eV (31%) too low and the 3 recombinations 0.28 eV (22%) too high. In rev-vdW-DF2, 29 differences between them of over 0.2 eV (0.87 on average) were 58% off, and 86% had the right sign. So rev-vdW-DF2 missed our pass mark (0.2 eV and 25%, with differences under 50% off and 85% right in sign). RPBE met it. Trends between faces are barely tested. No measured case had a halogen, a precursor or a large ligand, or was on Mo or a silicide.", "In all 26 whole reactions that were checked against tabulated enthalpies (of metal halides, carbonyls and RuO₄), all four methods put the way from the gaseous precursor to the film too far uphill, by a mean 1.6 to 1.9 eV a molecule (47% to 57% of the mean size). Their spread doesn't show this error, and how it's shared among the steps is unknown.", "A random 162 steps were searched again on PET-MAD alone, about three times as hard and from another seed. In rev-vdW-DF2 its top was over 0.1 eV lower (about 14% of a typical barrier) in 24, and that much higher in 11. Only 10 of the lower ones were converged saddles that lead to the products, and those were at most 0.5 eV lower.", "As a test of the program alone, VASP made r²SCAN+rVV10 single points on the same structures for 1099 steps of smaller fragments without spin. Its barriers differed from our DFT code's by a mean 0.004 eV (0.6% of their mean size), and by at most 0.03."], "outcome": "On the lowest proposed path DFT couldn't converge this step's saddle, so the barrier is only an estimate, which may be too high or too low. The top is no stationary point: DFT relaxed it with its reacting coordinates held where PET-MAD's path was highest, and with springs on any other bond within the adsorbate that was about to part. Its distances from the slab were held too, as a first relaxation slid away from that point or was otherwise unsound. ", "reaction_energy_eV": {"rev-vdW-DF2": -0.04, "r²SCAN+rVV10": -0.05, "optB88-vdW": -0.07, "RPBE": -0.3, "range": "0.26 eV, 226% of their mean size (0.03 eV without RPBE)", "signs": "agree"}, "in_rev-vdW-DF2": {"apart": {"AlH(CH3)2I*": "Al to 2 Al and 2 Ti; C to 1 Al; H to 1 Al and 1 Ti; I to 2 Al and 2 Ti", "AlH(CH3)2*": "Al to 2 Al and 2 Ti; C to 1 Al; H to 1 Al and 1 Ti", "I*": "I to 2 Al"}, "at_the_top": {"bonds_to_the_slab_Å": {"Al1–Al(s)": [2.55, 2.67], "Al1–Ti(s)": [2.71, 3.05], "C2–Al(s)": [2.3], "H10–Ti(s)": [1.89], "H10–Al(s)": [1.99], "I11–Al(s)": [2.75], "I11–Ti(s)": [3.29]}, "own_bonds_Å": {"Al1–C2": 2.12, "Al1–C6": 1.99, "Al1–H10": 1.86}, "bader_charge_e": -1.61, "bader_charges_e": {"Al1": 1.41, "C2": -0.88, "C6": -0.71, "I11": -0.64}, "work_function_eV": {"clean": 4.29, "with_it": 4.11}, "d_band_centre_of_the_bonded_atoms_when_clean_eV": 1.13, "largest_move_of_a_slab_atom_Å": 0.33, "wavenumbers_cm-1": "26i 37 75 80 88 112 116 156 183 208 226 270 439 532 559 602 610 636 661 766 1189 1203 1221 1372 1385 1386 1395 2897 2902 2947 2962 2987 2991", "structure_Å": "Al1 0.00 0.00 1.34; C2 1.82 -0.22 2.41; H3 1.73 0.70 3.01; H4 1.52 -1.09 3.02; H5 2.91 -0.34 2.27; C6 -1.31 0.02 2.84; H7 -1.02 -0.69 3.62; H8 -1.32 1.04 3.28; H9 -2.36 -0.21 2.58; H10 0.35 1.67 0.59; I11 -0.51 -3.73 2.01; Ti(s) -0.05 1.06 -1.15; Ti(s) -0.06 -1.66 -1.22; Al(s) 2.21 -0.40 0.15; Al(s) -2.29 -0.29 0.00; Al(s) 2.04 2.50 -0.05; Ti(s) -0.10 -4.50 -1.17; Al(s) -2.34 -3.08 0.06"}}, "run_times": ["a search for a fragment's poses with the learned potential PET-MAD (95 atoms): 1,141 s on 16 vCPUs (AMD EPYC).", "a search for a step's saddles with the learned potential PET-MAD (95 atoms): 1,376 s on 16 vCPUs (AMD EPYC).", "rev-vdW-DF2 search for a saddle and its ends in our DFT code, with the learned potential PET-MAD choosing the steps, 3 runs (95 atoms): 849 to 2,764 s each on 16 vCPUs (AMD EPYC, Intel Xeon).", "rev-vdW-DF2 relaxation of a slab in our DFT code (84 atoms): 24 s on 16 vCPUs (AMD EPYC).", "rev-vdW-DF2 single point on a slab in our DFT code, with a search for lower electronic states, 3 runs (84 to 95 atoms): 22 to 913 s each on 16 vCPUs (AMD EPYC, Intel Xeon).", "r²SCAN+rVV10 single point on a slab in our DFT code, with a search for lower electronic states, 2 runs (84 to 95 atoms): 85 to 251 s each on 16 vCPUs (AMD EPYC).", "optB88-vdW single point on a slab in our DFT code, with a search for lower electronic states, 2 runs (84 to 95 atoms): 35 to 55 s each on 16 vCPUs (AMD EPYC).", "RPBE single point on a slab in our DFT code, with a search for lower electronic states, 2 runs (84 to 95 atoms): 26 to 63 s each on 16 vCPUs (AMD EPYC).", "searches for saddles and their ends with a learned potential, and not DFT (95 atoms): 31 s on one shared H100.", "rev-vdW-DF2 relaxation of a held top in our DFT code, with the learned potential PET-MAD choosing the steps (95 atoms): 75 s on 16 vCPUs (AMD EPYC).", "rev-vdW-DF2 force constants of an adsorbate by finite differences in our DFT code, 2 runs (95 atoms): 562 to 776 s each on 16 vCPUs (AMD EPYC, Intel Xeon)."]}